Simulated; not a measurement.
{"formula": "Na2Cd(SO4)2·4H2O", "space_group": "P2_1/c", "property": "dielectric response", "method": {"name": "r²SCAN perturbation theory, at 0 K", "program": "dft"}, "notes": ["Harmonic stretches of bonds to H lie several per cent above the real ones.", "Any group that turns in the real crystal, and would add to the static permittivity, is held here in one orientation.", "The indices and the reflectance, at normal incidence, hold well below the gap and above the vibrations, and the polarisability is by Clausius and Mossotti's relation. A single permittivity is a mean over directions, and the single index and the reflectance follow from the mean electronic permittivity. The principal indices are listed lowest first, and the birefringence is their spread.", "Tensors have x along a and y in the plane of a and b, and a Born tensor is that of the atom at its site's listed position, with a row for each direction of the field. An element's sites are numbered in the structure's order.", "The listed frequencies are harmonic, at Γ and transverse, with each degenerate set given once. Stability away from Γ wasn't calculated.", "The remaining notes are on the crystal's structure and ground state.", "The gap in r²SCAN is typically 20 to 30% too narrow, by our tests."], "structure": {"cell": {"a": 5.519, "b": 8.395, "c": 11.275, "beta": 98.44}, "sites": [["Na", "4e", 0.1207, 0.0754, 0.3667], ["Cd", "2a", 0, 0, 0], ["H", "4e", 0.22, 0.6488, 0.332], ["H", "4e", 0.2412, 0.0367, 0.806], ["H", "4e", 0.2515, 0.7133, 0.0148], ["H", "4e", 0.3421, 0.7105, 0.6381], ["S", "4e", 0.3834, 0.2091, 0.6374], ["O", "4e", 0.127, 0.549, 0.3204], ["O", "4e", 0.193, 0.7301, 0.5811], ["O", "4e", 0.2109, 0.092, 0.5766], ["O", "4e", 0.3442, 0.1319, 0.0808], ["O", "4e", 0.3558, 0.2193, 0.7672], ["O", "4e", 0.3578, 0.6623, 0.8699]], "relaxed_in": "r²SCAN", "starting_structure": "a measured one from the Crystallography Open Database"}, "values": {"static_permittivity": 6.46, "electronic_permittivity": 2.31, "ionic_permittivity": 4.15, "refractive_index": 1.52, "principal_refractive_indices": [1.516, 1.518, 1.525], "birefringence": 0.009, "reflectance_below_the_gap": 0.043, "electronic_polarisability_Å3_per_formula_unit": 18.7, "static_permittivity_tensor": [[6.18, 0, -0.99], [0, 6.56, 0], [-0.99, 0, 6.65]], "electronic_permittivity_tensor": [[2.31, 0, 0.01], [0, 2.3, 0], [0.01, 0, 2.32]], "born_charges_e": [{"site": "Na", "mean": 1.14, "tensor": [[1.14, -0.03, 0.01], [0.02, 1.14, 0.04], [-0.01, -0.02, 1.14]]}, {"site": "Cd", "mean": 2.34, "tensor": [[2.39, -0.08, 0.02], [0.24, 2.32, 0.19], [0.19, 0.15, 2.3]]}, {"site": "H1", "mean": 0.58, "tensor": [[0.53, 0.47, 0.13], [0.3, 0.87, 0.11], [0.08, 0.07, 0.36]]}, {"site": "H2", "mean": 0.63, "tensor": [[0.45, 0.39, -0.1], [0.34, 0.94, -0.22], [-0.24, -0.47, 0.49]]}, {"site": "H3", "mean": 0.58, "tensor": [[0.49, -0.09, -0.38], [-0.03, 0.45, 0.11], [-0.23, 0.14, 0.79]]}, {"site": "H4", "mean": 0.58, "tensor": [[0.6, -0.07, 0.33], [0, 0.33, 0.06], [0.46, -0.02, 0.8]]}, {"site": "S", "mean": 3.34, "tensor": [[3.32, -0.28, 0.18], [0.42, 3.24, -0.36], [-0.24, -0.2, 3.46]]}, {"site": "O1", "mean": -1.13, "tensor": [[-0.97, -0.09, 0.17], [0.06, -1.33, -0.12], [0.24, -0.21, -1.1]]}, {"site": "O2", "mean": -1.08, "tensor": [[-0.96, -0.13, -0.06], [-0.11, -1.02, -0.1], [-0.19, 0.01, -1.27]]}, {"site": "O3", "mean": -1.34, "tensor": [[-1.31, -0.41, -0.34], [-0.52, -1.46, -0.34], [-0.26, -0.3, -1.23]]}, {"site": "O4", "mean": -1.44, "tensor": [[-1.13, -0.42, -0.28], [-0.23, -1.98, -0.63], [-0.17, -0.63, -1.21]]}, {"site": "O5", "mean": -1.52, "tensor": [[-1.17, -0.08, 0.16], [-0.16, -1.11, 0.23], [0.24, 0.13, -2.28]]}, {"site": "O6", "mean": -1.51, "tensor": [[-2.2, -0.19, 0.15], [-0.04, -1.23, -0.04], [0.23, -0.02, -1.09]]}], "infrared_active_frequencies_cm-1": [49, 59, 67, 80, 81, 87, 92, 98, 104, 116, 120, 123, 135, 150, 151, 158, 160, 186, 187, 196, 200, 213, 215, 217, 231, 243, 246, 284, 322, 322, 363, 370, 433, 434, 466, 473, 559, 577, 595, 596, 608, 613, 619, 619, 630, 672, 725, 733, 765, 792, 867, 869, 933, 934, 977, 977, 1055, 1061, 1095, 1101, 1163, 1164, 1607, 1608, 1680, 1681, 3326, 3338, 3393, 3403, 3454, 3463, 3485, 3509], "permittivity_that_each_adds": [0.4, 0.01, 0.11, 0.41, 0.09, 0.0, 0.33, 0.19, 0.08, 0.0, 0.01, 0.02, 0.02, 0.65, 0.09, 0.27, 0.08, 0.02, 0.01, 0.04, 0.18, 0.08, 0.07, 0.0, 0.06, 0.12, 0.05, 0.03, 0.01, 0.02, 0.0, 0.03, 0.0, 0.0, 0.0, 0.01, 0.05, 0.0, 0.03, 0.02, 0.0, 0.01, 0.0, 0.02, 0.05, 0.0, 0.01, 0.09, 0.01, 0.06, 0.01, 0.0, 0.01, 0.0, 0.0, 0.01, 0.09, 0.0, 0.06, 0.03, 0.03, 0.03, 0.0, 0.0, 0.0, 0.01, 0.01, 0.01, 0.01, 0.0, 0.0, 0.02, 0.01, 0.0], "other_optical_frequencies_cm-1": [72, 74, 75, 77, 89, 98, 108, 118, 129, 133, 142, 149, 152, 162, 169, 181, 192, 193, 202, 210, 219, 222, 224, 234, 277, 277, 283, 287, 300, 351, 351, 435, 438, 464, 471, 572, 575, 587, 599, 604, 609, 611, 617, 644, 683, 720, 725, 743, 791, 872, 884, 929, 933, 974, 981, 1051, 1068, 1096, 1154, 1188, 1194, 1609, 1613, 1677, 1679, 3325, 3338, 3391, 3399, 3461, 3466, 3486, 3513], "highest_polar_longitudinal_frequency_cm-1": 3515}, "ground_state": {"method": "r²SCAN", "program": "dft", "energy_above_hull_meV_per_atom": 1, "magnetic_order": "none"}, "notes_on_the_results": {"notes": ["Of the 4.15 that the ions add to the mean permittivity, 0.65 comes from the vibration at 150 cm⁻¹ (kinetic energy 54% Na and 32% O), 0.41 from that at 80 cm⁻¹ (51% Cd and 37% O) and 0.40 from that at 49 cm⁻¹ (50% O and 35% Cd). The polar vibrations' mean frequency, weighted by what each adds and taken over inverse squares, is 102 cm⁻¹.", "The lowest optical vibration's kinetic energy is 50% O and 35% Cd, and the highest one's 92% H.", "The structure's symmetry forbids piezoelectricity."], "on_the_method": {"known_error": "In our tests against measurements, in r²SCAN, electronic permittivities of main-group and closed-shell compounds were typically 4% too high (65 crystals), and static ones under 20 were 4% off (85, mostly measured at room temperature), but no tested crystal was molecular or hydrogen-bonded."}}, "run_times": {"this_property": ["r²SCAN DFPT Γ-point phonons, permittivity and Born charges with their ground state (50 atoms, 16 k-points, further k-points of its own for the field's response): 2.7 min on 16 vCPUs (Intel Xeon)."]}}